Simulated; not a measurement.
{"formula": "Ba(OCN)I", "space_group": "Pnma", "property": "electric field gradients and quadrupole couplings", "method": {"name": "r²SCAN", "program": "dft", "known_error": "In our tests on 74 crystals, 83 quadrupole couplings of various elements lay typically 10% from the measured ones, and within 25% four times in five, though small ones can be far off."}, "notes": ["The gradients are for atoms at rest. Vzz is the tensor's principal value of largest size. A coupling is the size of eQVzz/h, for the isotope's tabulated quadrupole moment Q (Stone, IAEA, INDC(NDS)-0833, 2021).", "Spin–orbit coupling is left out, which can move the gradients at and beside I. In our tests it moved some heavy elements' by next to nothing, and Bi's in Bi₂Se₃ by over half.", "The remaining notes are on the crystal's structure and ground state.", "The gap in r²SCAN is typically 20 to 30% too narrow, by our tests.", "With spin–orbit coupling a gap in r²SCAN is usually too narrow, so it needn't be nearer the real one than the gap without."], "values": {"sites": {"Ba": {"Vzz_1e21_V_per_m2": 6.85, "asymmetry": 0.24, "isotope": "137Ba", "quadrupole_coupling_size_MHz": 39.1, "highest_NQR_line_MHz": 19.7}, "C": {"Vzz_1e21_V_per_m2": -3.07, "asymmetry": 0.17}, "O": {"Vzz_1e21_V_per_m2": 11.1, "asymmetry": 0.1, "isotope": "17O", "quadrupole_coupling_size_MHz": 6.86, "highest_NQR_line_MHz": 2.06}, "N": {"Vzz_1e21_V_per_m2": -0.91, "asymmetry": 0.21, "isotope": "14N", "quadrupole_coupling_size_MHz": 0.449, "highest_NQR_line_MHz": 0.36}, "I": {"Vzz_1e21_V_per_m2": -3.3, "asymmetry": 0.28, "Vzz_axis": "towards a neighbouring Ba", "isotope": "127I", "quadrupole_coupling_size_MHz": 54.9, "highest_NQR_line_MHz": 16.2}}}, "structure": {"cell": {"a": 8.58, "b": 4.652, "c": 11.952}, "sites": [["Ba", "4c", 0.2375, 0.25, 0.1517], ["C", "4c", 0.1174, 0.25, 0.4489], ["O", "4c", 0.069, 0.25, 0.3538], ["N", "4c", 0.1627, 0.25, 0.5427], ["I", "4c", 0.0904, 0.25, 0.8567]], "relaxed_in": "r²SCAN", "starting_structure": "a calculated one from the Open Quantum Materials Database"}, "ground_state": {"method": "r²SCAN", "program": "dft", "energy_above_hull_meV_per_atom": 45, "magnetic_order": "none"}, "notes_on_the_results": {"notes": ["By Löwdin's projections, I's p orbital along the axis of Vzz holds 1.81 electrons, and the two across it 1.79 each on average. These counts move charge from anions to cations, so they compare only between sites with like neighbours, and to about 0.03 electron. In our tests an imbalance of under 0.2 electron followed the gradient poorly."]}, "run_times": {"this_property": ["r²SCAN single point with electric field gradients (20 atoms, 96 k-points): 29 s on 4 vCPUs (AMD EPYC).", "r²SCAN single point (20 atoms, 96 k-points): 45 s on 4 vCPUs (AMD EPYC).", "Together these used 4.9 vCPU-minutes."]}}